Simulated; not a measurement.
{"formula": "Ni15PdZn4", "space_group": "P4/mmm", "property": "Bader charges", "method": {"name": "r²SCAN, with Bader's analysis of the density", "program": "our DFT code", "known_error": "In our tests on over 100 crystals, our DFT code's and VASP's mean charges of an element differed by 0.01 e in the median, and by about 0.3 e at most, in perchlorates, where our DFT code's match a calculation with all the electrons."}, "notes": ["Sites are numbered by element in the order of the structure's list, and are given only where an element's atoms differ by 0.05 e or more.", "A Bader charge is not an oxidation state: in a salt it's usually smaller, and in an alloy it also counts how the atoms share the space.", "Our own script averages the atoms' charges, and gives any maximum of the density on a bond between two like atoms of a non-metal or metalloid to those atoms.", "Electrons between the atoms, as in an electride, count as an atom's unless the density has a maximum there.", "The remaining notes are on the crystal's structure and ground state.", "r²SCAN can give a metal moments that are too large, or that the real one lacks, and can choose the wrong order."], "values": {"mean_charges_e": {"Ni": -0.06, "Pd": -0.35, "Zn": 0.32}, "charges_of_unlike_sites_e": {"Ni1": 0.11, "Ni2": -0.11, "Ni3": -0.09, "Ni4": -0.1, "Ni5": 0.0, "Ni6": -0.11}, "mean_basin_volumes_Å3": {"Ni": 11.1, "Pd": 14.4, "Zn": 10.5}}, "structure": {"cell": {"a": 3.556, "c": 17.632}, "sites": [["Ni", "1a", 0, 0, 0], ["Ni", "2e", 0, 0.5, 0.5], ["Ni", "2g", 0, 0, 0.2023], ["Ni", "2g", 0, 0, 0.4008], ["Ni", "4i", 0, 0.5, 0.1036], ["Ni", "4i", 0, 0.5, 0.3017], ["Pd", "1c", 0.5, 0.5, 0], ["Zn", "2h", 0.5, 0.5, 0.2032], ["Zn", "2h", 0.5, 0.5, 0.4009]], "relaxed_in": "r²SCAN", "starting_structure": "a calculated one from the Alexandria database"}, "ground_state": {"method": "r²SCAN", "program": "our DFT code", "energy_above_hull_meV_per_atom": 62, "magnetic_order": "ferromagnetic"}, "run_times": {"this_property": ["Our DFT code, r²SCAN single point with Bader charges (20 atoms, 1,014 k-points, spin-polarised): 3.6 min on 16 vCPUs (Intel Xeon)."]}}